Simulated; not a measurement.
{"material": "amorphous Ta₀.₈Si₀.₂O₁.₄₆N₀.₆₃ on GaN", "family": "amorphous insulators on GaN and silicon carbide", "design": {"channel": "GaN", "host": "Ta", "guest": "Si", "share": 0.2, "nitrogen": 0.3}, "what": "one cell of amorphous Ta₀.₈Si₀.₂O₁.₄₆N₀.₆₃", "formula": "Ta28N22O51Si7", "method": "Quenched from the melt with the learned potential PET-MAD, which also gave the vibrations, and relaxed with its cell in r²SCAN (our DFT code). The gap with vibrations is from one snapshot, so its difference from the gap at rest is noisy. A gap is at Γ. It passes over one filled level for every 20 anions, and up to as many empty ones that are spread over fewer than ten atoms. The optical permittivity is from r²SCAN in VASP.", "check_against_measurements": {"summary": "Barriers for holes were compared with 18 photoemission values from three groups, mostly of simple oxides on GaN. A change of insulator within one group's values was 0.63 eV off, against 1.03 eV for predicting no change, but among the metal oxides alone it was hardly better than predicting no change. Barriers for electrons failed the same check (1.6 eV off, no better than no change), and oxynitrides, the interface's own dipole and the other properties are unchecked.", "properties": {"barrier for holes": {"bar": "missed, with an error in a change of 0.63 eV, where 0.5 was allowed and predicting no change gives 1.03", "least_change_taken_as_resolved": "0.65 eV"}}, "failed": {"barrier for electrons": "an error in a change of 1.63 eV, against a bar of 0.50 and 1.60 for predicting no change"}}, "known_limit": "Against 12 measured cases on GaN and SiC, ten of this method's conduction edges were within about 0.8 eV, as often high as low. MgO's was about 3 eV too low, and that of an oxide of Al and Ti 1.5 eV too high. So a change in the barrier for electrons between insulators was no better than predicting none.", "caveats": ["By our own rule, a cell is partly crystallised if its cations' strongest Bragg peak is over half a perfect crystal's. Glassy ones have 0.15 to 0.4 of it, and some lie between.", "The hybrid's gaps of these glasses can miss those of real films by about 2 eV either way. Silica's is 9.9 eV against a measured 8.9 (Afanas'ev and Stesmans, 2000), and MgO's barriers on GaN are 2.3 eV for holes and 0.1 for electrons, against a measured 1.2 and 2.8 (Supardan and colleagues, 2019)."], "quench_ps": 14.1, "partly_crystallised": false, "density_g_cm3": 6.732, "optical_permittivity_zz": 4.32, "gap_ev": {"r2scan": 2.743, "hse06": 3.55, "dielectric_dependent_pbe0": 4.155, "dielectric_dependent_pbe0_with_vibrations": 4.049}, "cations": {"Si": {"anions_around": 4.143, "median_bond_angstrom": 1.63}, "Ta": {"anions_around": 5.5, "median_bond_angstrom": 1.977}}, "largest_force_left_ev_angstrom": 0.043, "structure_from_learned_potential": {"lattice_angstrom": [[11.726, 0.0, 0.0], [0.0, 11.726, 0.0], [0.0, 0.0, 11.726]], "sites_fractional": [["O", 0.0628, 0.1768, 0.9611], ["Si", 0.1444, 0.3862, 0.5761], ["N", 0.7052, 0.6135, 0.1724], ["O", 0.0819, 0.8158, 0.4049], ["Ta", 0.1858, 0.5206, 0.3244], ["Si", 0.4196, 0.9285, 0.084], ["N", 0.1625, 0.1858, 0.2605], ["O", 0.2446, 0.4173, 0.6651], ["Ta", 0.1207, 0.8976, 0.0778], ["O", 0.2095, 0.5905, 0.9969], ["O", 0.1548, 0.3522, 0.8617], ["O", 0.7008, 0.3012, 0.8392], ["Ta", 0.8477, 0.3624, 0.8692], ["O", 0.8386, 0.623, 0.686], ["O", 0.6357, 0.3668, 0.0749], ["O", 0.274, 0.1567, 0.8503], ["Ta", 0.9935, 0.5906, 0.6995], ["Ta", 0.8411, 0.2719, 0.3091], ["N", 0.9699, 0.7239, 0.8521], ["N", 0.8547, 0.0814, 0.3426], ["O", 0.8447, 0.9192, 0.8413], ["O", 0.5427, 0.053, 0.242], ["O", 0.6462, 0.0289, 0.425], ["O", 0.7763, 0.0937, 0.1102], ["N", 0.2196, 0.427, 0.2039], ["Ta", 0.5737, 0.3276, 0.2198], ["Ta", 0.5764, 0.3998, 0.8808], ["O", 0.6323, 0.8916, 0.7957], ["N", 0.9396, 0.513, 0.8508], ["O", 0.5901, 0.097, 0.8563], ["N", 0.6743, 0.2232, 0.2974], ["O", 0.4015, 0.6541, 0.1309], ["O", 0.0682, 0.7108, 0.613], ["Ta", 0.2123, 0.9258, 0.4117], ["Ta", 0.592, 0.777, 0.8904], ["Ta", 0.9341, 0.7513, 0.3897], ["O", 0.6499, 0.4682, 0.4812], ["N", 0.5201, 0.2348, 0.5028], ["O", 0.4291, 0.8668, 0.2058], ["N", 0.4208, 0.0677, 0.0479], ["Ta", 0.4319, 0.1231, 0.9039], ["O", 0.0204, 0.9048, 0.7085], ["Ta", 0.4196, 0.7208, 0.282], ["O", 0.646, 0.6562, 0.7931], ["O", 0.3993, 0.9733, 0.814], ["N", 0.4292, 0.2489, 0.2607], ["O", 0.092, 0.0408, 0.4212], ["N", 0.8472, 0.8628, 0.4659], ["Ta", 0.0425, 0.0836, 0.2742], ["Si", 0.996, 0.6633, 0.1765], ["O", 0.3481, 0.0445, 0.4092], ["O", 0.0962, 0.2595, 0.588], ["Ta", 0.7272, 0.0315, 0.8044], ["Ta", 0.786, 0.4742, 0.1011], ["N", 0.2831, 0.8846, 0.0236], ["O", 0.9293, 0.2984, 0.7466], ["Ta", 0.6123, 0.3438, 0.5769], ["Ta", 0.2732, 0.2755, 0.1939], ["O", 0.4759, 0.2832, 0.9207], ["Ta", 0.7036, 0.0512, 0.2486], ["N", 0.7361, 0.4931, 0.9257], ["O", 0.2069, 0.8993, 0.5719], ["Ta", 0.9301, 0.2509, 0.5881], ["Ta", 0.3733, 0.598, 0.9791], ["O", 0.8368, 0.1297, 0.8924], ["N", 0.0744, 0.7438, 0.0798], ["N", 0.7403, 0.7503, 0.9702], ["Ta", 0.7971, 0.6313, 0.8535], ["Ta", 0.684, 0.5576, 0.3435], ["O", 0.5165, 0.5256, 0.9727], ["O", 0.1854, 0.4216, 0.4515], ["Si", 0.9716, 0.8713, 0.8346], ["O", 0.5613, 0.6816, 0.3455], ["O", 0.3241, 0.8124, 0.3805], ["O", 0.2042, 0.8007, 0.7668], ["Ta", 0.7581, 0.7613, 0.1368], ["Si", 0.226, 0.4515, 0.7975], ["O", 0.9992, 0.0223, 0.1173], ["Si", 0.1241, 0.8313, 0.6561], ["Ta", 0.051, 0.6118, 0.9517], ["Ta", 0.7972, 0.0121, 0.4903], ["N", 0.9145, 0.3149, 0.4397], ["N", 0.9351, 0.5704, 0.0764], ["N", 0.05, 0.61, 0.2977], ["O", 0.0306, 0.4669, 0.6049], ["Ta", 0.3186, 0.851, 0.8646], ["O", 0.9182, 0.0966, 0.5706], ["N", 0.8726, 0.3258, 0.0265], ["Ta", 0.9136, 0.1597, 0.0326], ["N", 0.4181, 0.7211, 0.8766], ["N", 0.7796, 0.4248, 0.2586], ["O", 0.1404, 0.5642, 0.7969], ["O", 0.3441, 0.4796, 0.8581], ["Si", 0.184, 0.2314, 0.9234], ["O", 0.7537, 0.2807, 0.6013], ["O", 0.2591, 0.2588, 0.0362], ["O", 0.3213, 0.6035, 0.3392], ["O", 0.5517, 0.4085, 0.7189], ["O", 0.0594, 0.925, 0.9279], ["O", 0.7295, 0.0441, 0.651], ["O", 0.1559, 0.9452, 0.2362], ["Ta", 0.4821, 0.128, 0.3799], ["O", 0.5478, 0.4654, 0.2865], ["O", 0.8146, 0.6294, 0.4058], ["O", 0.6925, 0.8863, 0.2062], ["O", 0.5225, 0.8673, 0.0104], ["O", 0.9522, 0.22, 0.1993], ["N", 0.9007, 0.7682, 0.2257]]}, "structure_after_r2scan": {"lattice_angstrom": [[11.08, -0.105, -0.011], [-0.105, 11.684, -0.311], [-0.011, -0.311, 12.18]], "sites_fractional": [["O", 0.0607, 0.1826, 0.9507], ["Si", 0.1466, 0.3954, 0.5705], ["N", 0.7027, 0.6097, 0.1783], ["O", 0.0886, 0.8086, 0.4178], ["Ta", 0.1973, 0.516, 0.3231], ["Si", 0.4485, 0.9636, 0.1121], ["N", 0.1717, 0.1756, 0.2412], ["O", 0.2545, 0.4342, 0.654], ["Ta", 0.1297, 0.8939, 0.0943], ["O", 0.1951, 0.533, 0.9967], ["O", 0.1715, 0.3453, 0.8342], ["O", 0.6803, 0.3232, 0.8057], ["Ta", 0.8339, 0.3426, 0.8634], ["O", 0.817, 0.6183, 0.7015], ["O", 0.623, 0.3528, 0.0861], ["O", 0.2717, 0.1408, 0.8477], ["Ta", 0.9834, 0.5917, 0.7053], ["Ta", 0.837, 0.2721, 0.3064], ["N", 0.9644, 0.7171, 0.8548], ["N", 0.8531, 0.0734, 0.3304], ["O", 0.8686, 0.9396, 0.8741], ["O", 0.5298, 0.0374, 0.2187], ["O", 0.6303, 0.0277, 0.4165], ["O", 0.7705, 0.0841, 0.1], ["N", 0.2456, 0.4154, 0.21], ["Ta", 0.5782, 0.3322, 0.2295], ["Ta", 0.5467, 0.4285, 0.8579], ["O", 0.6454, 0.8779, 0.8029], ["N", 0.9249, 0.5031, 0.8473], ["O", 0.5974, 0.0962, 0.8441], ["N", 0.6659, 0.2096, 0.3013], ["O", 0.3682, 0.6466, 0.1508], ["O", 0.066, 0.7067, 0.623], ["Ta", 0.2116, 0.9351, 0.4255], ["Ta", 0.5781, 0.7893, 0.9099], ["Ta", 0.9373, 0.7486, 0.3768], ["O", 0.6489, 0.4771, 0.4767], ["N", 0.5092, 0.2484, 0.4972], ["O", 0.4424, 0.8523, 0.1968], ["N", 0.4269, 0.0965, 0.0483], ["Ta", 0.4373, 0.1284, 0.9043], ["O", 0.0251, 0.8997, 0.7227], ["Ta", 0.4228, 0.7298, 0.2887], ["O", 0.6102, 0.6378, 0.8267], ["O", 0.4082, 0.9591, 0.8471], ["N", 0.4323, 0.2431, 0.2633], ["O", 0.0927, 0.0503, 0.4131], ["N", 0.8394, 0.8623, 0.4475], ["Ta", 0.0426, 0.0799, 0.267], ["Si", 0.0109, 0.6593, 0.1661], ["O", 0.348, 0.0505, 0.4126], ["O", 0.1051, 0.2646, 0.5794], ["Ta", 0.7364, 0.0211, 0.7991], ["Ta", 0.7745, 0.4633, 0.0943], ["N", 0.293, 0.917, 0.0548], ["O", 0.9243, 0.2897, 0.7407], ["Ta", 0.6065, 0.3623, 0.5718], ["Ta", 0.2868, 0.2643, 0.1731], ["O", 0.4708, 0.2939, 0.8925], ["Ta", 0.7058, 0.0431, 0.2337], ["N", 0.7181, 0.4841, 0.9381], ["O", 0.2042, 0.9088, 0.5778], ["Ta", 0.9297, 0.2555, 0.5816], ["Ta", 0.3582, 0.593, 0.0046], ["O", 0.8261, 0.1559, 0.8877], ["N", 0.0958, 0.7288, 0.0674], ["N", 0.7345, 0.7469, 0.9776], ["Ta", 0.781, 0.6221, 0.8631], ["Ta", 0.679, 0.562, 0.343], ["O", 0.4989, 0.5135, 0.0004], ["O", 0.1761, 0.4319, 0.4497], ["Si", 0.9857, 0.8642, 0.8453], ["O", 0.5745, 0.6949, 0.3523], ["O", 0.3334, 0.8267, 0.3826], ["O", 0.2295, 0.7994, 0.7559], ["Ta", 0.763, 0.7517, 0.1372], ["Si", 0.2377, 0.4569, 0.7855], ["O", 0.0089, 0.0202, 0.1059], ["Si", 0.1334, 0.8291, 0.662], ["Ta", 0.0469, 0.5982, 0.9491], ["Ta", 0.789, 0.0095, 0.4799], ["N", 0.9164, 0.3103, 0.4338], ["N", 0.9275, 0.5692, 0.0721], ["N", 0.0622, 0.6061, 0.2808], ["O", 0.0205, 0.4637, 0.6103], ["Ta", 0.2946, 0.8602, 0.8933], ["O", 0.917, 0.1008, 0.554], ["N", 0.8688, 0.3259, 0.0268], ["Ta", 0.9125, 0.1653, 0.0299], ["N", 0.3979, 0.7319, 0.9248], ["N", 0.7651, 0.4166, 0.256], ["O", 0.1413, 0.5646, 0.7972], ["O", 0.3638, 0.4954, 0.8435], ["Si", 0.1888, 0.2363, 0.9099], ["O", 0.7514, 0.291, 0.5919], ["O", 0.2628, 0.2791, 0.0185], ["O", 0.3293, 0.6094, 0.3572], ["O", 0.5328, 0.4328, 0.6987], ["O", 0.1058, 0.8998, 0.924], ["O", 0.7399, 0.0196, 0.6493], ["O", 0.1469, 0.9306, 0.2484], ["Ta", 0.488, 0.1377, 0.3797], ["O", 0.5334, 0.4737, 0.2923], ["O", 0.8289, 0.6225, 0.4053], ["O", 0.6991, 0.8765, 0.2142], ["O", 0.5499, 0.901, 0.0253], ["O", 0.9488, 0.216, 0.1929], ["N", 0.9185, 0.7701, 0.2168]]}, "run_times": ["r²SCAN and HSE06 on the channel's crystal in our DFT code (4 atoms): 11 s on 16 vCPUs (Intel Xeon).", "melt, quench and vibrations of the glass with PET-MAD, 6 runs (108 atoms): 2,252 to 3,412 s each on 4 vCPUs (AMD EPYC).", "r²SCAN relaxation of the glass in our DFT code, 6 runs (108 atoms): 176 to 829 s each on 16 vCPUs (AMD EPYC, Intel Xeon).", "levels of the glass in our DFT code, once with HSE06 and twice with dielectric-dependent PBE0, 6 runs (108 atoms): 204 to 554 s each on 16 vCPUs (AMD EPYC, Intel Xeon).", "melt and quench of the insulator on the channel with PET-MAD, 10 runs (284 atoms): 505 to 2,742 s each on 16 vCPUs (AMD EPYC, Intel Xeon).", "r²SCAN relaxation of the stack in our DFT code, 10 runs (374 atoms): 469 to 1,177 s each on 16 vCPUs (Intel Xeon)."]}